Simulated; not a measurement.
{"formula": "Sc3FeIn3Ge2", "space_group": "P-62m", "property": "electric field gradients and quadrupole couplings", "method": {"name": "r²SCAN", "program": "dft", "known_error": "In our tests on 74 crystals, none a known magnet or with a U, 83 quadrupole couplings lay typically 10% from the measured ones, but small ones can be far off, and in four salts with nearly degenerate d orbitals Fe's Mössbauer splittings were mostly 1.6 to 3 times too large."}, "notes": ["The gradients are for atoms at rest. Vzz is the tensor's principal value of largest size. A coupling is the size of eQVzz/h, for the isotope's tabulated quadrupole moment Q (Stone, IAEA, INDC(NDS)-0833, 2021).", "Spin–orbit coupling is left out, which can move the gradients at and beside In. In our tests it moved some heavy elements' by next to nothing, and Bi's in Bi₂Se₃ by over half.", "The remaining notes are on the crystal's structure and ground state.", "r²SCAN puts the magnetic metals Cr, Fe and Co too low in energy beside many of their compounds, so one that has been made can seem unstable, most of all where that element is among its competing phases.", "r²SCAN can give a metal moments that are too large, or that the real one lacks, and can choose the wrong order."], "caution": "Some of these results are doubtful; see the notes after them.", "values": {"sites": {"Sc": {"Vzz_1e21_V_per_m2": -0.91, "asymmetry": 0.63, "isotope": "45Sc", "quadrupole_coupling_size_MHz": 4.86, "highest_NQR_line_MHz": 0.998}, "Fe": {"Vzz_1e21_V_per_m2": 1.77, "asymmetry": 0.16}, "In": {"Vzz_1e21_V_per_m2": -12.0, "asymmetry": 0.3, "Vzz_axis": "along c", "isotope": "115In", "quadrupole_coupling_size_MHz": 224, "highest_NQR_line_MHz": 37.1}, "Ge": {"Vzz_1e21_V_per_m2": -6.61, "asymmetry": 0.01, "isotope": "73Ge", "quadrupole_coupling_size_MHz": 31.3, "highest_NQR_line_MHz": 5.22}}}, "structure": {"cell": {"a": 7.116, "c": 4.03}, "sites": [["Sc", "3f", 0.4012, 0, 0], ["Fe", "1a", 0, 0, 0], ["In", "3g", 0.7529, 0, 0.5], ["Ge", "2d", "1/3", "2/3", 0.5]], "relaxed_in": "r²SCAN", "starting_structure": "a calculated one from the Alexandria database"}, "ground_state": {"method": "r²SCAN", "program": "dft", "energy_above_hull_meV_per_atom": 117, "magnetic_order": "antiferromagnetic"}, "notes_on_the_results": {"notes": ["By Löwdin's projections, In's p orbital along the axis of Vzz holds 0.97 electrons, and the two across it 0.72 each on average. These counts move charge from anions to cations, so they compare only between sites with like neighbours, and to about 0.03 electron. In our tests such counts followed large changes of a gradient, but not always those of about 10%.", "At Sc, Fe and Ge, a coarser mesh of k-points may change the gradient by up to a quarter, or by 0.04 × 10²¹ V/m² where it is small.", "The gradients are those of the magnetic state, whose order, uneven filling of the orbitals or slight distortion can give a site a gradient or an asymmetry that the structure's symmetry forbids. Where it makes a site's atoms differ, the largest is given. Vzz runs from −0.91 to −0.88 at Sc. An NQR line leaves out the hyperfine field of that order, which would split it."]}, "run_times": {"this_property": ["r²SCAN single point with electric field gradients, 2 runs (18 atoms, spin-polarised): 59 s (245 k-points) and 1.8 min (576 k-points) on 16 vCPUs (AMD EPYC).", "r²SCAN single point (18 atoms, 245 k-points, spin-polarised): 1.9 min on 16 vCPUs (Intel Xeon).", "Together these used 76 vCPU-minutes."]}}